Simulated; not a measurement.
{"fragment": "MoO(NH3)", "formula": "MoH3NO", "face": "β-Mo₂N(001)", "about": "Part of a network of reactions for the thermal atomic layer deposition of Mo2N on itself. The slab was cut from the crystal at rev-vdW-DF2's lattice (a = 4.244, c = 7.987 Å), and is 10.3 Å thick, with its lowest 67% of atoms held and Mo and N outermost. In rev-vdW-DF2 it had the lowest surface energy of 12 endings with the film's own formula, of 8 low-index faces that aren't polar, each in its smallest cell. In rev-vdW-DF2's tests of this slab with Cl, CO and an adatom, a finer k-mesh than the energies' moved an energy of adsorption by up to 0.03 eV (1.3%), a wider cell (where the site was the same) by 0.01 eV (0.4%), and more held layers by 0.01 eV (0.6%), where the percentages are of those energies' mean size. In rev-vdW-DF2 3.5% of the bulk crystal's phonon modes are imaginary, down to 125i cm⁻¹, so it may distort, though this slab didn't. By that functional's static energies this ending would take up more N wherever the film is stable, so a lone fragment here binds to a face that would probably be partly covered. Vibrations are taken on a rigid slab, so by the reduced mass the stretch of a bond to one of its N, other than H's, can be a quarter or more too low. The film is taken to be this form of the crystal, though it may grow in another, or be amorphous.", "method": "Plane-wave PAW DFT. rev-vdW-DF2 made the structures and vibrations, from starts that learned potentials proposed, and r²SCAN+rVV10, optB88-vdW and RPBE are single points on those structures. optB88-vdW is close kin to rev-vdW-DF2, so their agreement shows little, and RPBE has no dispersion, so it binds large fragments too weakly. A star marks what is adsorbed. Each fragment is alone in its cell on a clean face, where a film that grows is crowded and rough. Energies are electronic, with no zero-point energy unless they say so. The slab is Mo72N36, with its lowest 72 atoms held, in a cell of 1.08 nm² by 27.5 Å, with a dipole correction. Its k-mesh is 2×2 shifted for structures and 3×3 shifted for energies, which are extrapolated from a Gaussian smearing of 0.2 eV. Each energy had a search for lower electronic states. rev-vdW-DF2's also tested for a magnet, and the other methods have spin only where it found one. Free molecules and solids were relaxed in rev-vdW-DF2 too, in cells and meshes of their own, and each method has one cutoff for them and the slab. Atoms count as bonded within 1.22 times the sum of their covalent radii plus 0.1 Å, and hollows of different stacking aren't told apart. Wavenumbers are with the slab held still, so by the reduced mass the stretch of a bond to one of its atoms is too low, by up to about half where that atom is much the lighter.", "search": "The learned potential PET-MAD relaxed 112 starts, which were made by docking it at random sites. It then tried 64 changes to the lowest. Another learned potential relaxed 144 more starts. DFT relaxed 5 of the proposed structures.", "known_errors": ["Against 9 binding energies of H, O and small molecules on Ru, Rh and Ir, derived from measurements, the mean absolute error was 0.33 eV (29% of the mean size) in rev-vdW-DF2, 0.49 (43%) in r²SCAN+rVV10, 0.33 (29%) in optB88-vdW and 0.29 (25%) in RPBE. In rev-vdW-DF2, all of them were too strong. RPBE's error is mostly that of NH₃ and two alkanes, which it binds too weakly or not at all. In rev-vdW-DF2, 7 differences between them of over 0.2 eV (0.61 on average) were 25% off, and 100% had the right sign. So rev-vdW-DF2 missed our pass mark (0.2 eV and 25%, with differences under 50% off and 85% right in sign). Trends between faces are barely tested. No measured case had a halogen, a precursor or a large ligand, or was on Mo or a compound.", "In all 26 whole reactions that were checked against tabulated enthalpies (of metal halides, carbonyls and RuO₄), all four methods put the way from the gaseous precursor to the film too far uphill, by a mean 1.6 to 1.9 eV a molecule (47% to 57% of the mean size). Their spread doesn't show this error, and how it's shared among the steps is unknown.", "A random 75 early fragments were searched again, about three times as hard and from another seed. In rev-vdW-DF2 that found a state over 0.1 eV lower (3% of a mean formation energy) in 6 of them, by at most 0.8 eV. The larger ones among them had had about 50 to 65 starts on PET-MAD, where later ones have 112."], "first_starts_that_became_something_else_on_PET-MAD": {"MoO* + NH3*": 2}, "formation_energy_eV": {"reaction": "Mo(solid) + NH3(g) + H2O(g) → MoO(NH3)* + H2(g)", "rev-vdW-DF2": -1.1, "r²SCAN+rVV10": -1.12, "optB88-vdW": -1.29, "RPBE": -0.27, "range": "1.02 eV, 108% of their mean size (0.19 eV without RPBE)", "signs": "agree"}, "in_rev-vdW-DF2": {"bonded": "Mo to 4 Mo; O to 1 Mo", "bonds_to_the_slab_Å": {"Mo1–Mo(s)": [2.32, 2.7, 2.9, 3.28], "O6–Mo(s)": [1.99]}, "own_bonds_Å": {"Mo1–N2": 2.24, "N2–H3": 1.02, "N2–H4": 1.03, "N2–H5": 1.03, "Mo1–O6": 1.86}, "bader_charge_e": -0.2, "bader_charges_e": {"Mo1": 0.75, "N2": -1.09, "H3": 0.38, "H4": 0.38, "H5": 0.4, "O6": -1.0}, "work_function_eV": {"clean": 4.15, "with_it": 3.38}, "d_band_centre_of_the_bonded_atoms_when_clean_eV": -0.3, "largest_move_of_a_slab_atom_Å": 0.18, "wavenumbers_cm-1": "64 103 114 131 181 201 245 379 431 565 591 646 1178 1568 1572 3246 3370 3423", "poses_and_their_eV_above_it_on_the_structures_mesh": [["Mo to 4 Mo; O to 1 Mo", 0.0], ["Mo to 4 Mo; O to 1 Mo", 0.08], ["Mo to 4 Mo; O to 2 Mo", 0.18]], "structure_Å": "Mo1 0.00 0.00 1.58; N2 -1.75 0.16 2.96; H3 -1.72 0.92 3.64; H4 -1.94 -0.72 3.46; H5 -2.55 0.33 2.33; O6 1.64 -0.86 1.77; Mo(s) -0.92 -1.14 -0.22; Mo(s) 2.00 1.80 -0.29; Mo(s) -0.83 1.82 -0.23; Mo(s) 2.05 -1.09 -0.17"}, "run_times": ["a search for a fragment's poses with the learned potential PET-MAD (114 atoms): 671 s on 16 vCPUs (AMD EPYC).", "relaxations with a learned potential, and not DFT (114 atoms): 23 s on one shared H100.", "rev-vdW-DF2 relaxation of a slab, 6 runs (108 to 114 atoms): 56 to 717 s each on 16 vCPUs (AMD EPYC, Intel Xeon).", "rev-vdW-DF2 single point on a slab, with a search for lower electronic states, 3 runs (108 to 114 atoms): 31 to 1,487 s each on 16 vCPUs (AMD EPYC, Intel Xeon).", "r²SCAN+rVV10 single point on a slab, with a search for lower electronic states, 2 runs (108 to 114 atoms): 227 to 262 s each on 16 vCPUs (AMD EPYC).", "optB88-vdW single point on a slab, with a search for lower electronic states, 2 runs (108 to 114 atoms): 95 to 297 s each on 16 vCPUs (Intel Xeon).", "RPBE single point on a slab, with a search for lower electronic states, 2 runs (108 to 114 atoms): 122 to 186 s each on 16 vCPUs (Intel Xeon).", "rev-vdW-DF2 force constants of an adsorbate by finite differences in the DFT code (114 atoms): 1,247 s on 16 vCPUs (Intel Xeon)."]}